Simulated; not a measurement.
{"formula": "Mg5Pt4Cu", "space_group": "P4/mmm", "property": "electric field gradients and quadrupole couplings", "method": {"name": "r²SCAN", "program": "dft", "known_error": "These runs use's own PAW data, which differ from the ground state's."}, "notes": ["The gradients are for atoms at rest. Vzz is the tensor's principal value of largest size. A coupling is the size of eQVzz/h, for the isotope's tabulated quadrupole moment Q (Stone, IAEA, INDC(NDS)-0833, 2021). A site's number counts its element's sites in the structure's order.", "Spin–orbit coupling is left out, which can move the gradients at and beside Pt. In our tests it moved some heavy elements' by next to nothing, and Bi's in Bi₂Se₃ by over half."], "caution": "Some of these results are doubtful; see the notes after them.", "values": {"sites": {"Mg1": {"Vzz_1e21_V_per_m2": -0.55, "asymmetry": 0.0, "isotope": "25Mg", "quadrupole_coupling_size_MHz": 2.64, "highest_NQR_line_MHz": 0.791}, "Mg2": {"Vzz_1e21_V_per_m2": -0.5, "asymmetry": 0.0, "isotope": "25Mg", "quadrupole_coupling_size_MHz": 2.39, "highest_NQR_line_MHz": 0.718}, "Mg3": {"Vzz_1e21_V_per_m2": -0.34, "asymmetry": 0.0, "isotope": "25Mg", "quadrupole_coupling_size_MHz": 1.63, "highest_NQR_line_MHz": 0.488}, "Pt1": {"Vzz_1e21_V_per_m2": 16.5, "asymmetry": 0.0, "Vzz_axis": "along c"}, "Pt2": {"Vzz_1e21_V_per_m2": 15.0, "asymmetry": 0.0, "Vzz_axis": "along c"}, "Cu": {"Vzz_1e21_V_per_m2": 1.54, "asymmetry": 0.0, "isotope": "63Cu", "quadrupole_coupling_size_MHz": 8.21, "highest_NQR_line_MHz": 4.11}}}, "structure": {"cell": {"a": 3.002, "c": 17.064}, "sites": [["Mg", "1a", 0, 0, 0], ["Mg", "2g", 0, 0, 0.2017], ["Mg", "2g", 0, 0, 0.4014], ["Pt", "2h", 0.5, 0.5, 0.1012], ["Pt", "2h", 0.5, 0.5, 0.3032], ["Cu", "1d", 0.5, 0.5, 0.5]], "relaxed_in": "r²SCAN", "starting_structure": "a calculated one from the Alexandria database"}, "ground_state": {"method": "r²SCAN", "program": "dft", "energy_above_hull_meV_per_atom": 36, "magnetic_order": "none"}, "notes_on_the_results": {"notes": ["By Löwdin's projections in the DFT code, Pt1's d orbitals hold 9.41 electrons, and dxy + dx²−y² − (dxz + dyz)/2 − dz² is −0.07, with z along the axis of Vzz; Pt2's d orbitals hold 9.41 electrons, and dxy + dx²−y² − (dxz + dyz)/2 − dz² is −0.07, with z along the axis of Vzz. These counts move charge from anions to cations, so they compare only between sites with like neighbours, and to about 0.03 electron. A positive imbalance makes Vzz more positive, but uneven p orbitals, which aren't counted, often outweigh it.", "The gradient at Pt1 and Pt2 is what is left of large parts that cancel.", "At Mg1, Mg2, Mg3 and Cu, a coarser mesh of k-points may change the gradient by up to a quarter, or by 0.04 × 10²¹ V/m² where it is small.", "We haven't compared a gradient at Pt1 and Pt2 with measurement, so the known error doesn't cover it."]}, "run_times": {"this_property": ["r²SCAN single point with electric field gradients (10 atoms, 2,646 k-points): 3.1 min on 4 vCPUs (Intel Xeon).", "r²SCAN single point with electric field gradients on a coarser k-mesh as a check (10 atoms, 1,350 k-points): 64 s on 4 vCPUs (Intel Xeon).", "r²SCAN single point (10 atoms, 512 k-points): 22 s on 4 vCPUs (AMD EPYC).", "Together these used 18 vCPU-minutes."]}}